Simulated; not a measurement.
{"material": "Co(0001) on C(110) (diamond structure)", "family": "metal films on covalent crystals", "design": {"metal": "Co(0001)", "substrate": "diamond(110)"}, "interface": "Co(0001) on C(110) (diamond structure)", "metal_structure": "hcp", "model": "A clean film on a clean face, at 0 K. It is strained to a common cell with at least six of its atoms to a layer, and never to a smaller one or a multiple of that, even where the two lattices match, so it usually meets the face at many different sites. The work of adhesion is the work to part them, or twice the metal's surface energy if that is less. The contact angle follows from it by the Young–Dupré equation.", "method": "r²SCAN+rVV10 with PAW at 450 eV, in the DFT code. The learned potential PET-MAD searched for the face's reconstruction and the film's placing, and DFT relaxed the lowest that it found, with the ceramic's lower half held and the film's outer layers rigid. There is no dipole correction. The metal's surface energy is for the film's own strain, by r²SCAN+rVV10, with its own PAW datasets and a smooth cutoff centred on 510 eV. The crystal was strained in the plane as the film is, and its planes' spacing was relaxed. A slab of eight such planes, with one cell in the plane and so no room to reconstruct, was relaxed along its normal, and counted from that crystal. Left free, its planes had moved sideways by under 0.5 Å. With no strain that method gives 2.50 J/m², against 2.55 at 450 eV in the DFT code. Each material's crystal, the ceramic's surface energy and an insulator's band edges were calculated once beforehand, and aren't among this design's timed runs. The crystals and edges are from the DFT code, and a surface energy whose method isn't given above is from the DFT code.", "check_against_measurements": {"summary": "This method failed its check. The work of adhesion was compared with published wetting, mostly read at second hand. Nearly all is of liquid drops, whose works were divided by 0.78, the median ratio of the liquids' measured tensions to the calculated surface energies. On 27 pairs, changes were 0.65 J/m² off, where 0.45 was allowed and predicting none gives 0.61, and the values were 0.7 J/m² too high on average, perhaps because the measured faces were oxidised. Changes of metal on one crystal were 0.44 off, against 0.70, and changes of crystal 0.92, against 0.36. The angle was not scored, and the height and the barrier are unchecked. Only six of the listed crystals were compared, and no film of Sb, Bi or a compound.", "properties": {}}, "warnings": ["The pair was screened for reactions by a potential with no spin, which can miss this metal's."], "caution": "Some of these results are doubtful; see the notes after them.", "work_of_adhesion_J_per_m2": 4.58, "work_to_part_J_per_m2": 4.58, "work_to_part_before_sides_relax_J_per_m2": 5.39, "work_to_part_by_PET_MAD_J_per_m2": 5.18, "given_back_as_sides_relax_J_per_m2": {"film": 0.07, "ceramic": 0.75}, "contact_angle_degrees": 41, "metal_surface_energy_J_per_m2": 2.6, "ceramic_surface_energy_mean_of_both_faces_J_per_m2": 5.98, "first_layer_above_highest_ceramic_atom_angstrom": 1.83, "first_layer_to_nearest_ceramic_atom": {"Co–C": {"least_angstrom": 1.95, "mean_angstrom": 2.02, "film_atoms": 11, "film_atoms_near_the_least": 11, "near_means_within_angstrom": 0.35}}, "in_the_top_angstrom_of_a_cell_of_the_bare_face": "4 C", "area_angstrom2": 53.7, "film_principal_strains": [-0.0051, -0.067], "angle_as_laid_between_film_shortest_in_plane_bond_and_face_shortest_repeat_degrees": 22.0, "k_mesh": [4, 3, 1], "electron_barrier_with_HSE06_edges_eV": 4.11, "ceramic_HSE06_gap_on_its_mesh_eV": 5.34, "barrier_range_over_the_middle_atoms_eV": 0.14, "barrier_definition": "The bulk's HSE06 conduction edge, lined up on the electrostatic potential at the slab's middle atoms, less the slab's r²SCAN+rVV10 Fermi level. The range is the span of those atoms' line-ups. That span is between single sites of a thin, relaxed slab, and isn't the mean's error. In 173 test designs the innermost atoms alone moved the mean by at most about 0.25 eV.", "bulk_HSE06_and_r2SCAN_edges_seconds_on_16_CPUs": 7, "structure_relaxed_by_PET_MAD": {"cell_angstrom": [[5.032, 3.558, 0.0], [-5.032, 7.116, 0.0], [0.0, 0.0, 26.114]], "elements": ["C", "C", "C", "C", "C", "C", "C", "C", "C", "C", "C", "C", "C", "C", "C", "C", "C", "C", "C", "C", "C", "C", "C", "C", "C", "C", "C", "C", "C", "C", "C", "C", "C", "C", "C", "C", "C", "C", "C", "C", "C", "C", "C", "C", "C", "C", "C", "C", "C", "C", "C", "C", "C", "C", "C", "C", "C", "C", "C", "C", "C", "C", "C", "C", "C", "C", "C", "C", "C", "C", "C", "C", "C", "C", "C", "C", "C", "C", "C", "C", "C", "C", "C", "C", "Co", "Co", "Co", "Co", "Co", "Co", "Co", "Co", "Co", "Co", "Co", "Co", "Co", "Co", "Co", "Co", "Co", "Co", "Co", "Co", "Co", "Co", "Co", "Co", "Co", "Co", "Co", "Co", "Co", "Co", "Co", "Co", "Co", "Co", "Co", "Co", "Co", "Co", "Co", "Co", "Co", "Co", "Co", "Co"], "positions_angstrom": [[3.774, 2.775, 5.503], [-1.258, 2.775, 5.503], [-1.258, 6.333, 5.503], [1.258, 2.775, 5.503], [1.258, 6.333, 5.503], [-3.774, 6.333, 5.503], [-2.516, 7.011, 5.5], [2.516, 3.453, 5.5], [2.516, 7.011, 5.5], [0.0, 10.569, 5.5], [0.0, 3.453, 5.5], [0.0, 7.011, 5.5], [0.0, 0.923, 6.558], [0.0, 4.481, 6.558], [0.0, 8.039, 6.558], [-2.516, 8.039, 6.558], [2.516, 4.481, 6.558], [-2.516, 4.481, 6.558], [-1.258, 8.861, 6.558], [3.774, 5.303, 6.558], [-1.258, 5.303, 6.558], [1.258, 1.745, 6.558], [1.258, 5.303, 6.558], [1.258, 8.861, 6.558], [3.774, 2.672, 7.852], [-1.258, 2.672, 7.852], [-1.258, 6.23, 7.852], [1.258, 2.672, 7.852], [1.258, 6.23, 7.852], [-3.774, 6.23, 7.852], [-2.516, 7.113, 7.852], [2.516, 3.555, 7.852], [2.516, 7.113, 7.852], [0.0, 10.671, 7.852], [0.0, 3.555, 7.852], [0.0, 7.113, 7.852], [-0.0, 0.89, 9.108], [-0.0, 4.448, 9.108], [0.0, 8.006, 9.108], [-2.516, 8.006, 9.108], [2.516, 4.448, 9.108], [-2.516, 4.448, 9.108], [1.258, 1.779, 9.108], [1.258, 5.337, 9.108], [-3.774, 5.337, 9.108], [-1.258, 8.895, 9.108], [-1.258, 1.779, 9.108], [-1.258, 5.337, 9.108], [3.777, 2.673, 10.367], [-1.264, 2.668, 10.369], [-1.255, 6.228, 10.37], [1.256, 2.671, 10.367], [1.255, 6.225, 10.37], [-3.769, 6.231, 10.369], [-2.51, 7.116, 10.367], [2.512, 3.554, 10.367], [2.513, 7.115, 10.37], [0.001, 10.672, 10.366], [-0.005, 3.554, 10.37], [0.003, 7.117, 10.37], [-0.004, 0.907, 11.623], [-0.01, 4.45, 11.646], [0.01, 8.029, 11.635], [-2.506, 8.03, 11.625], [2.5, 4.452, 11.639], [-2.516, 4.462, 11.642], [1.26, 1.761, 11.621], [1.248, 5.315, 11.637], [1.268, 8.894, 11.644], [-1.243, 8.89, 11.636], [3.763, 5.314, 11.629], [-1.258, 5.324, 11.642], [3.778, 2.724, 12.831], [-1.289, 2.673, 12.853], [-1.246, 6.278, 12.836], [1.226, 2.663, 12.864], [1.247, 6.253, 12.843], [-3.75, 6.3, 12.832], [-2.487, 7.113, 12.849], [2.508, 3.496, 12.831], [2.501, 7.067, 12.836], [0.03, 10.676, 12.864], [-0.026, 3.486, 12.834], [0.009, 7.093, 12.842], [0.144, 7.787, 14.647], [-1.215, 5.859, 14.712], [2.453, 7.518, 14.703], [-0.755, 10.045, 14.668], [-2.149, 8.082, 14.546], [1.52, 9.698, 14.72], [-1.648, 12.414, 14.571], [-3.036, 10.448, 14.668], [0.619, 12.025, 14.403], [-3.939, 12.707, 14.659], [-5.316, 10.791, 14.719], [0.296, 9.213, 16.657], [-1.083, 7.276, 16.629], [2.586, 8.881, 16.681], [-0.61, 11.478, 16.591], [-1.991, 9.525, 16.623], [-3.365, 7.61, 16.592], [-1.537, 13.708, 16.643], [-2.897, 11.774, 16.622], [-4.28, 9.827, 16.628], [1.206, 6.932, 16.645], [-5.187, 12.105, 16.667], [0.165, 7.823, 18.611], [-1.207, 5.883, 18.611], [2.452, 7.5, 18.611], [-0.75, 10.088, 18.611], [-2.122, 8.147, 18.611], [1.537, 9.764, 18.611], [-1.665, 12.352, 18.611], [-3.037, 10.411, 18.611], [0.622, 12.028, 18.611], [-3.952, 12.675, 18.611], [-5.324, 10.734, 18.611], [0.317, 9.225, 20.614], [-1.055, 7.284, 20.614], [2.605, 8.902, 20.614], [-0.597, 11.489, 20.614], [-1.97, 9.548, 20.614], [-3.342, 7.608, 20.614], [-1.512, 13.754, 20.614], [-2.885, 11.813, 20.614], [-4.257, 9.872, 20.614], [1.232, 6.961, 20.614], [-5.172, 12.136, 20.614]]}, "structure_relaxed_by_DFT": {"cell_angstrom": [[5.032, 3.558, 0.0], [-5.032, 7.116, 0.0], [0.0, 0.0, 26.114]], "elements": ["C", "C", "C", "C", "C", "C", "C", "C", "C", "C", "C", "C", "C", "C", "C", "C", "C", "C", "C", "C", "C", "C", "C", "C", "C", "C", "C", "C", "C", "C", "C", "C", "C", "C", "C", "C", "C", "C", "C", "C", "C", "C", "C", "C", "C", "C", "C", "C", "C", "C", "C", "C", "C", "C", "C", "C", "C", "C", "C", "C", "C", "C", "C", "C", "C", "C", "C", "C", "C", "C", "C", "C", "C", "C", "C", "C", "C", "C", "C", "C", "C", "C", "C", "C", "Co", "Co", "Co", "Co", "Co", "Co", "Co", "Co", "Co", "Co", "Co", "Co", "Co", "Co", "Co", "Co", "Co", "Co", "Co", "Co", "Co", "Co", "Co", "Co", "Co", "Co", "Co", "Co", "Co", "Co", "Co", "Co", "Co", "Co", "Co", "Co", "Co", "Co", "Co", "Co", "Co", "Co", "Co", "Co"], "positions_angstrom": [[3.774, 2.775, 5.503], [-1.258, 2.775, 5.503], [-1.258, 6.333, 5.503], [1.258, 2.775, 5.503], [1.258, 6.333, 5.503], [-3.774, 6.333, 5.503], [-2.516, 7.011, 5.5], [2.516, 3.453, 5.5], [2.516, 7.011, 5.5], [0.0, 10.569, 5.5], [0.0, 3.453, 5.5], [0.0, 7.011, 5.5], [0.0, 0.923, 6.558], [0.0, 4.481, 6.558], [0.0, 8.039, 6.558], [-2.516, 8.039, 6.558], [2.516, 4.481, 6.558], [-2.516, 4.481, 6.558], [-1.258, 8.861, 6.558], [3.774, 5.303, 6.558], [-1.258, 5.303, 6.558], [1.258, 1.745, 6.558], [1.258, 5.303, 6.558], [1.258, 8.861, 6.558], [3.774, 2.672, 7.852], [-1.258, 2.672, 7.852], [-1.258, 6.23, 7.852], [1.258, 2.672, 7.852], [1.258, 6.23, 7.852], [-3.774, 6.23, 7.852], [-2.516, 7.113, 7.852], [2.516, 3.555, 7.852], [2.516, 7.113, 7.852], [0.0, 10.671, 7.852], [0.0, 3.555, 7.852], [0.0, 7.113, 7.852], [0.0, 0.89, 9.108], [0.0, 4.448, 9.108], [0.0, 8.006, 9.108], [-2.516, 8.006, 9.108], [2.516, 4.448, 9.108], [-2.516, 4.448, 9.108], [1.258, 1.779, 9.108], [1.258, 5.337, 9.108], [-3.774, 5.337, 9.108], [-1.258, 8.895, 9.108], [-1.258, 1.779, 9.108], [-1.258, 5.337, 9.108], [3.775, 2.672, 10.368], [-1.259, 2.67, 10.37], [-1.257, 6.229, 10.369], [1.258, 2.671, 10.369], [1.257, 6.228, 10.369], [-3.772, 6.231, 10.367], [-2.514, 7.116, 10.37], [2.515, 3.555, 10.367], [2.515, 7.115, 10.369], [0.0, 10.673, 10.368], [-0.002, 3.555, 10.366], [0.001, 7.116, 10.37], [-0.003, 0.908, 11.628], [-0.005, 4.461, 11.633], [0.006, 8.028, 11.633], [-2.513, 8.028, 11.629], [2.508, 4.462, 11.634], [-2.515, 4.465, 11.634], [1.262, 1.764, 11.628], [1.253, 5.317, 11.631], [1.264, 8.885, 11.634], [-1.25, 8.885, 11.635], [3.771, 5.318, 11.629], [-1.258, 5.322, 11.634], [3.773, 2.721, 12.815], [-1.275, 2.702, 12.843], [-1.246, 6.271, 12.81], [1.238, 2.698, 12.844], [1.255, 6.261, 12.822], [-3.759, 6.282, 12.799], [-2.497, 7.088, 12.841], [2.516, 3.514, 12.809], [2.507, 7.074, 12.809], [0.019, 10.651, 12.839], [-0.012, 3.506, 12.794], [0.008, 7.08, 12.822], [0.176, 7.795, 14.679], [-1.185, 5.826, 14.727], [2.464, 7.505, 14.729], [-0.697, 10.052, 14.713], [-2.077, 8.124, 14.583], [1.575, 9.693, 14.727], [-1.637, 12.328, 14.59], [-3.004, 10.402, 14.718], [0.672, 12.006, 14.503], [-3.925, 12.662, 14.685], [-5.302, 10.754, 14.727], [0.282, 9.164, 16.714], [-1.109, 7.222, 16.658], [2.566, 8.83, 16.741], [-0.64, 11.441, 16.663], [-2.007, 9.483, 16.677], [-3.389, 7.555, 16.644], [-1.567, 13.669, 16.676], [-2.928, 11.742, 16.694], [-4.307, 9.791, 16.67], [1.176, 6.886, 16.683], [-5.212, 12.056, 16.73], [0.165, 7.835, 18.773], [-1.208, 5.894, 18.773], [2.452, 7.511, 18.773], [-0.75, 10.099, 18.773], [-2.122, 8.158, 18.773], [1.537, 9.776, 18.773], [-1.665, 12.363, 18.773], [-3.037, 10.423, 18.773], [0.622, 12.04, 18.773], [-3.952, 12.687, 18.773], [-5.325, 10.746, 18.773], [0.317, 9.237, 20.776], [-1.055, 7.296, 20.776], [2.604, 8.913, 20.776], [-0.598, 11.501, 20.776], [-1.97, 9.56, 20.776], [-3.342, 7.619, 20.776], [-1.512, 13.765, 20.776], [-2.885, 11.824, 20.776], [-4.257, 9.884, 20.776], [1.232, 6.972, 20.776], [-5.172, 12.148, 20.776]]}, "notes_on_the_results": {"warnings": ["To fit the cell, the film's area is reduced by over 5%. The metal's surface energy is that strained film's. The comparison with measurements used unstrained ones, so it doesn't test this one.", "The work to part, the contact angle and any cap on the work of adhesion are the strained film's too. A thick film or a drop would shed the strain, and its values would need a less strained cell."]}, "run_times": ["search of a film's placings with PET-MAD (128 atoms): 70 s on 16 vCPUs (AMD EPYC).", "r²SCAN+rVV10 relaxation of a slab (128 atoms): 695 s on 60 vCPUs (AMD EPYC).", "r²SCAN+rVV10 relaxation of a slab, 4 runs (44 to 84 atoms): 31 to 1,486 s each on 16 vCPUs (AMD EPYC).", "r²SCAN+rVV10 levels of a slab (128 atoms): 140 s on 60 vCPUs (AMD EPYC).", "r²SCAN+rVV10 relaxation of a metal's crystal and slab, 4 runs (8 atoms): 41 to 133 s each on 16 vCPUs (AMD EPYC, Intel Xeon)."]}